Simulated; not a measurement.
{"material": "amorphous Al₆₁Si₃₀Hf₉ oxynitride with 49% N", "family": "amorphous high-κ oxides", "design": {"base": "Al", "second": "Si", "second_percent": 30, "third": "Hf", "third_percent": 9, "fourth": null, "fourth_percent": 0, "nitrogen": 49}, "nominal_atomic_percent": {"Al": 25.83, "Hf": 3.81, "N": 28.25, "O": 29.4, "Si": 12.7}, "method": "One cell of this glass, which learned potentials quenched from the melt and DFT then relaxed. One cell's values scatter about the glass's. Springs kept the hot anions from pairing. So fast a quench leaves more disorder than a real glass has, and the composition may really crystallise or unmix. VASP then calculated the cells in r²SCAN+rVV10 at one k-point, without spin. A cell counts as relaxed if no force is over 0.15 eV/Å. A learned potential proposes how the ions follow a strain or a field, and directions in which it slides are pinned. That can leave one cell's modulus a fifth too high. The moduli are Voigt's averages, an upper bound. Neighbours are counted within 1.32 times the cation's usual distance to its three nearest anions, and their means are over the cations. The mean bond length averages each kind of bond's median. The formation energy is from the elements' crystals and molecules, whose runs had their own cutoff and k-meshes, with no correction. The electrons' responses are plain r²SCAN's. The spectrum is of independent electrons on a finer mesh, with the empty bands raised by HSE06's shift. Tauc's line is fitted where α is 30,000 to 200,000 per cm, and no gap is given where it ends well below the cells' lowest transitions. The index is at 633 nm, from ε∞ in a finite field, with that spectrum's dispersion.", "check_against_measurements": {"summary": "Against measurements on dense films and bulk glasses of oxides and oxynitrides, this method's mean error, and its root-mean-square error in a change, were: density 1% low and 5% (45 cases); Young's modulus 18% low and 21% (29 cases); index 1% high and 3% (34 cases); dielectric constant κ 3% low and 37% (76 cases); Tauc gap 13% low and 23% (31 cases, and 1 with no value). Over amorphous materials of all sorts, they were 1% high and 2% for 50 bond lengths, and 1% high and 13% for 53 coordination numbers. No formation energy or thermal conductivity was compared.", "properties": {"density": {"bar": "met", "least_change_taken_as_resolved": "12%"}, "Young's modulus": {"bar": "missed, with an error in a change of 21% (23% among films), against a bar of 11% and 64% for predicting no change", "least_change_taken_as_resolved": "26%"}, "refractive index": {"bar": "missed, with an error in a change of 4.1% among films, against a bar of 3.5% and 19% for predicting no change", "least_change_taken_as_resolved": "7%"}, "dielectric constant κ": {"bar": "missed, with an error in a change of 37% (45% among films), against a bar of 15% and 90% for predicting no change", "least_change_taken_as_resolved": "57%"}, "Tauc gap": {"bar": "missed, with an error in a change of 23%, against a bar of 9% and 39% for predicting no change", "least_change_taken_as_resolved": "26%"}, "mean bond length": {"bar": "missed, with an error in a change of 2.7% among films, against a bar of 2% and 22% for predicting no change", "least_change_taken_as_resolved": "4%"}, "mean coordination number": {"bar": "missed, with an error in a change of 13% (15% among films), against a bar of 10% and 69% for predicting no change", "least_change_taken_as_resolved": "17%"}}}, "atoms_in_the_cell": {"Al": 26, "Hf": 4, "N": 28, "O": 29, "Si": 12}, "density_g_per_cm3": 3.65, "youngs_modulus_gpa": 143.898, "mean_coordination": 4.238, "mean_bond_length_angstrom": 1.837, "formation_energy_ev_per_atom": -2.155, "static_dielectric_constant": 9.586, "refractive_index": 1.893, "tauc_gap_ev": 3.802, "bulk_modulus_gpa": 108.398, "shear_modulus_gpa": 56.265, "electronic_dielectric_constant": 3.477, "hse06_gap_between_levels_at_gamma_ev": 3.759, "failures": [], "structure_from_the_learned_potential": {"cubic_cell_side_angstrom": 10.609, "positions_angstrom": {"Al": [[5.117, 9.745, 4.943], [0.432, 3.897, 7.204], [7.973, 3.128, 6.751], [6.223, 2.81, 1.5], [0.907, 0.371, 7.345], [4.387, 7.305, 7.172], [2.734, 2.185, 8.468], [10.604, 9.358, 9.92], [2.37, 4.677, 4.522], [10.066, 9.534, 2.154], [8.727, 8.783, 5.419], [3.974, 10.24, 7.646], [6.35, 6.789, 4.91], [10.114, 1.927, 8.918], [9.988, 6.412, 8.477], [1.929, 2.016, 4.772], [0.976, 2.722, 2.438], [9.843, 3.396, 4.192], [7.324, 8.607, 2.784], [7.9, 5.366, 2.526], [10.546, 4.327, 10.58], [8.902, 5.553, 5.637], [2.685, 0.028, 2.586], [6.78, 6.43, 9.251], [1.986, 8.225, 8.359], [4.911, 8.133, 9.579]], "Hf": [[2.167, 7.445, 2.675], [5.239, 5.856, 1.627], [6.122, 0.268, 0.02], [7.553, 3.183, 9.896]], "N": [[3.612, 2.828, 5.03], [2.488, 1.745, 2.901], [4.549, 9.933, 9.401], [10.048, 0.018, 8.607], [6.068, 4.709, 8.835], [5.579, 2.45, 10.266], [1.735, 6.467, 4.359], [6.252, 9.509, 1.623], [6.11, 3.175, 6.401], [6.971, 4.463, 1.186], [5.168, 5.991, 6.157], [4.14, 7.563, 2.247], [0.001, 4.744, 8.813], [8.52, 6.794, 9.585], [2.239, 9.986, 8.023], [4.049, 4.691, 0.362], [7.534, 1.616, 0.956], [8.075, 7.137, 5.299], [3.39, 4.475, 2.858], [1.008, 2.21, 7.802], [9.65, 2.707, 10.529], [9.565, 3.617, 5.997], [9.829, 2.233, 2.702], [8.302, 1.977, 8.161], [1.215, 0.512, 5.476], [1.041, 3.498, 4.117], [1.167, 9.473, 3.035], [3.698, 10.246, 1.159]], "O": [[5.248, 2.334, 2.806], [5.494, 0.753, 5.362], [9.73, 5.528, 1.052], [1.379, 3.711, 0.977], [3.989, 1.399, 7.295], [7.993, 7.125, 1.875], [2.664, 1.333, 9.985], [1.667, 9.403, 10.501], [3.981, 9.833, 3.578], [10.353, 6.349, 6.596], [7.697, 5.011, 6.959], [8.903, 4.877, 3.861], [3.574, 3.679, 8.548], [7.358, 10.267, 9.208], [5.915, 7.585, 8.224], [4.506, 9.021, 6.438], [8.818, 9.345, 3.406], [2.272, 7.413, 6.785], [8.239, 10.055, 6.587], [10.51, 8.775, 5.473], [1.764, 4.836, 6.33], [3.496, 7.42, 8.831], [6.186, 8.531, 4.222], [5.781, 7.025, 0.054], [0.334, 7.872, 8.863], [1.849, 6.149, 1.262], [9.931, 0.18, 0.955], [9.976, 8.313, 0.793], [6.342, 5.84, 3.391]], "Si": [[8.38, 0.171, 8.041], [4.657, 9.179, 2.076], [9.208, 1.669, 1.245], [2.984, 10.37, 10.191], [2.66, 4.732, 1.287], [4.87, 2.102, 6.004], [0.796, 9.78, 4.674], [6.016, 4.78, 7.023], [3.824, 2.84, 3.292], [4.728, 3.869, 9.646], [9.041, 6.933, 0.565], [1.306, 6.411, 5.994]]}}, "structure_relaxed_by_dft": {"cubic_cell_side_angstrom": 10.588, "positions_angstrom": {"Al": [[5.099, 9.724, 4.941], [0.429, 3.9, 7.184], [7.957, 3.117, 6.723], [6.201, 2.807, 1.467], [0.91, 0.359, 7.343], [4.362, 7.288, 7.153], [2.72, 2.193, 8.451], [10.574, 9.362, 9.94], [2.371, 4.682, 4.503], [10.043, 9.512, 2.167], [8.71, 8.771, 5.402], [3.971, 10.225, 7.626], [6.329, 6.779, 4.909], [10.088, 1.919, 8.891], [9.966, 6.413, 8.46], [1.93, 2.024, 4.766], [0.975, 2.703, 2.435], [9.82, 3.373, 4.179], [7.316, 8.557, 2.814], [7.871, 5.35, 2.528], [10.53, 4.311, 10.556], [8.887, 5.537, 5.612], [2.691, 0.031, 2.565], [6.765, 6.417, 9.236], [1.977, 8.199, 8.353], [4.91, 8.119, 9.56]], "Hf": [[2.145, 7.451, 2.627], [5.22, 5.833, 1.631], [6.092, 0.255, 0.041], [7.544, 3.171, 9.855]], "N": [[3.608, 2.842, 5.015], [2.491, 1.745, 2.895], [4.552, 9.918, 9.372], [10.028, 0.015, 8.594], [6.056, 4.701, 8.813], [5.571, 2.447, 10.225], [1.732, 6.477, 4.327], [6.267, 9.476, 1.639], [6.096, 3.164, 6.394], [6.942, 4.465, 1.188], [5.144, 5.975, 6.138], [4.117, 7.546, 2.242], [10.571, 4.734, 8.793], [8.502, 6.78, 9.574], [2.241, 9.97, 8.059], [4.039, 4.666, 0.35], [7.517, 1.625, 0.926], [8.07, 7.121, 5.246], [3.39, 4.482, 2.844], [0.997, 2.207, 7.779], [9.64, 2.688, 10.507], [9.551, 3.611, 5.982], [9.816, 2.183, 2.703], [8.286, 1.972, 8.141], [1.254, 0.503, 5.48], [1.037, 3.5, 4.101], [1.164, 9.466, 3.031], [3.727, 10.233, 1.145]], "O": [[5.245, 2.332, 2.787], [5.48, 0.751, 5.358], [9.714, 5.498, 1.051], [1.371, 3.695, 0.982], [3.963, 1.402, 7.276], [7.991, 7.101, 1.887], [2.667, 1.349, 9.972], [1.66, 9.401, 10.529], [3.973, 9.815, 3.573], [10.328, 6.34, 6.582], [7.678, 5.002, 6.926], [8.881, 4.848, 3.844], [3.566, 3.686, 8.5], [7.34, 10.242, 9.204], [5.903, 7.564, 8.198], [4.471, 9.0, 6.423], [8.806, 9.331, 3.434], [2.27, 7.408, 6.772], [8.212, 10.038, 6.57], [10.495, 8.773, 5.496], [1.759, 4.839, 6.3], [3.485, 7.405, 8.827], [6.154, 8.511, 4.227], [5.766, 7.005, 0.056], [0.331, 7.866, 8.868], [1.843, 6.138, 1.225], [9.885, 0.143, 0.925], [9.975, 8.273, 0.822], [6.313, 5.836, 3.391]], "Si": [[8.362, 0.168, 8.034], [4.665, 9.156, 2.082], [9.188, 1.65, 1.237], [2.982, 10.352, 10.157], [2.654, 4.719, 1.273], [4.851, 2.106, 5.991], [0.811, 9.758, 4.674], [5.998, 4.771, 7.006], [3.824, 2.841, 3.278], [4.716, 3.858, 9.61], [9.03, 6.907, 0.575], [1.301, 6.415, 5.965]]}}, "run_times": ["melt and quench on the learned potential PET-MAD-S 1.6 (with VASP's single points, to correct its pressure), 6 runs (97 to 99 atoms): 5,955 to 6,161 s each on 4 vCPUs (AMD EPYC).", "r²SCAN+rVV10 relaxation in VASP, 6 runs (97 to 99 atoms): 263 to 460 s each on 16 vCPUs (AMD EPYC, Intel Xeon).", "r²SCAN response to a field in VASP, 4 runs (97 to 99 atoms): 844 to 2,278 s each on 16 vCPUs (AMD EPYC).", "r²SCAN+rVV10 force constants in VASP, 4 runs (97 to 99 atoms): 373 to 761 s each on 16 vCPUs (AMD EPYC).", "r²SCAN+rVV10 elastic constants in VASP, 6 runs (97 to 99 atoms): 582 to 1,842 s each on 16 vCPUs (AMD EPYC).", "HSE06 levels in VASP, 4 runs (97 to 99 atoms): 82 to 234 s each on 16 vCPUs (AMD EPYC, Intel Xeon).", "r²SCAN optical spectrum in VASP, 4 runs (97 to 99 atoms): 446 to 753 s each on 16 vCPUs (AMD EPYC)."]}